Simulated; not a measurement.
{"formula": "MnSeO4", "space_group": "Pnma", "property": "magnetic ordering temperature, exchange couplings and magnons", "method": {"name": "r²SCAN+U (U = 1.7 eV on Mn) fit to collinear orders' energies, with a classical Monte Carlo", "program": "The DFT code and UppASD 6.0.2", "known_error": "On oxides and fluorides with a U it was mostly too low, and came within a quarter of the measured ordering temperature for 7 of 9 in our first test but only 1 of 11 in a second, where it gave 0.1 to 2 times the measured one, and it was far too high for a ferromagnetic iodide."}, "notes": ["The couplings are from the energies of collinear orders, with the relaxed crystal held. 15 runs were made, in cells of up to 48 atoms. The k-meshes have 16 to 36 points.", "The magnons are from linear spin-wave theory without anisotropy.", "The Curie–Weiss temperature is much rougher than an ordering temperature, and can have the wrong sign where couplings compete.", "A coupling's neighbours are the number of such pairs that an atom of its first site has, on average.", "With the same couplings, quantum spins S would have mean-field and Curie–Weiss temperatures (S + 1)/S times as large as these classical ones.", "With a U the couplings and magnons may still be too strong. Classical spins order too low, which can hide that in the temperature.", "The remaining notes are on the crystal's structure and ground state.", "In our tests on oxides of divalent Mn or Ni, the gap in r²SCAN with a U was mostly too narrow, by up to 1.8 eV.", "r²SCAN+U can choose the wrong magnetic order, or give one to a crystal that really has none."], "structure": {"cell": {"a": 9.292, "b": 7.007, "c": 4.998}, "sites": [["Mn", "4a", 0, 0, 0], ["Se", "4c", 0.181, 0.25, 0.4815], ["O", "4c", 0.1236, 0.25, 0.7954], ["O", "4c", 0.3603, 0.25, 0.4575], ["O", "8d", 0.1263, 0.0541, 0.3363]], "relaxed_in": "r²SCAN+U (U = 1.7 eV on Mn)", "starting_structure": "a measured one from the Crystallography Open Database"}, "values": {"neel_temperature_K": 36, "mean_field_temperature_K": 44, "curie_weiss_temperature_K": -44, "model_keeps_the_order": true, "magnon_bandwidth_meV": 4.7, "fastest_magnon_speed_km_per_s": 2.4, "mean_spins_with_what_they_induce_μB": {"Mn": 5.0}, "chief_couplings": [{"pair": "Mn–Mn", "distance_Å": 3.5, "neighbours": 2, "spins": "opposed", "J_meV": -1.5}, {"pair": "Mn–Mn", "distance_Å": 5.0, "neighbours": 2, "spins": "parallel", "J_meV": 0.2}, {"pair": "Mn–Mn", "distance_Å": 5.28, "neighbours": 4, "spins": "parallel", "J_meV": -0.09}, {"pair": "Mn–Mn", "distance_Å": 6.1, "neighbours": 4, "spins": "opposed", "J_meV": -0.87}, {"pair": "Mn–Mn", "distance_Å": 6.33, "neighbours": 4, "spins": "opposed", "J_meV": -1.07}, {"pair": "Mn–Mn", "distance_Å": 6.33, "neighbours": 4, "spins": "opposed", "J_meV": -0.14}]}, "measured": ["Measured: Néel temperature 30 K (β, ZnSO4 type)."], "ground_state": {"method": "r²SCAN+U", "program": "dft", "energy_above_hull_meV_per_atom": 61, "magnetic_order": "antiferromagnetic"}, "notes_on_the_results": {"notes": ["They are fitted to E = −Σ J e·e over pairs of unit vectors, so a positive J favours parallel spins. There are 7 couplings, out to 7.0 Å, which take in those of longer bonds. Of the couplings, 1 is too small to tell from none, and taken as none. The fit misses the energies by 0.04 meV per spin, where those energies span 11 meV per spin.", "All of one atom's couplings add up to: Mn +11.4 meV. In such a sum each counts as positive where it favours this order. In the model, parallel spins lie 11 meV per spin above this order, with the structure held.", "In the model this order is stable against every small turn, so no spiral, canting or other order lies lower."]}, "run_times": {"this_property": ["r²SCAN+U single point, 14 runs (spin-polarised): from 9 s (24 atoms, 36 k-points) to 21 s (48 atoms, 16 k-points) on 16 vCPUs, summing to 3.8 min.", "r²SCAN+U single point (24 atoms, 36 k-points, spin-polarised): 22 s on 4 vCPUs (AMD EPYC).", "UppASD, classical Heisenberg Monte Carlo temperature scan with the model's ground state and spin waves (4 spins and 40 couplings per cell, supercells of some thousands of spins): 20 s on 16 vCPUs (AMD EPYC).", "Together these used 67 vCPU-minutes."]}}